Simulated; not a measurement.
{"formula": "TlSnBr3", "space_group": "R3c", "property": "lattice thermal conductivity", "of": {"temperature_K": 300}, "method": {"name": "harmonic phonons by finite displacements in r²SCAN+rVV10", "program": "Our DFT code for the forces and phonopy 4.13 for the interpolation, with our own scripts for the force constants and sums", "known_error": "In our tests of r²SCAN, 11 of 136 crystals with a measured structure had an imaginary mode, and in 7 crystals whose lowest mode was at 20i to 73i cm⁻¹, VASP's lay within 9 cm⁻¹ of it."}, "notes": ["Wavevectors q are in the reciprocal axes of the conventional cell.", "The vibrations are calculated without spin–orbit coupling, which can shift them with such heavy atoms.", "The remaining notes are on the crystal's structure and ground state.", "Without spin–orbit coupling, the gap in r²SCAN+rVV10 of a halide of Tl or Pb is typically about 10% too narrow.", "With spin–orbit coupling a gap in r²SCAN+rVV10 is usually too narrow, so it needn't be nearer the real one than the gap without."], "caution": "Some of these results are doubtful; see the notes after them.", "structure": {"cell": {"a": 8.468, "c": 16.605}, "sites": [["Tl", "6a", 0, 0, 0], ["Sn", "6a", 0, 0, 0.2526], ["Br", "18b", 0.0861, 0.3933, 0.3197]], "relaxed_in": "r²SCAN+rVV10", "starting_structure": "a calculated one from the Alexandria database"}, "values": {"conductivity_W_per_m_K": null}, "ground_state": {"method": "r²SCAN+rVV10", "program": "our DFT code", "energy_above_hull_meV_per_atom": 44, "magnetic_order": "none"}, "notes_on_the_results": {"notes": ["No conductivity was calculated, since the Boltzmann equation needs every phonon to be real.", "There are imaginary modes at 3 of the 9 wavevectors that were calculated. The lowest calculated mode is 9i cm⁻¹ at q = (1/4, 1/4, 0). It has 49% of its kinetic energy on Br, 35% on Tl and 17% on Sn. Br moves furthest. So the crystal would probably distort at 0 K, unless zero-point motion prevents it. Heat can make such a structure stable, which harmonic phonons can't show.", "The remaining notes are on the crystal's structure and ground state.", "The crystal's relaxation moved far from the starting structure.", "Another structure of this formula, one built by analogy with a form of TlSnI₃, in space group Cmcm, lies 26 meV per atom below the crystal."]}, "run_times": {"this_property": ["Our DFT code, r²SCAN+rVV10 single point, 5 runs (10 atoms): from 17 s (4×4×4 k-mesh) to 35 s (64 k-points) on 4 vCPUs (Intel Xeon), summing to 2.0 min.", "Our DFT code, r²SCAN+rVV10 single point, 165 runs: from 7 s (10 atoms, 4×4×4 k-mesh) to 3.2 min (80 atoms, 8 k-points) on 16 vCPUs (Intel Xeon), summing to 1.8 h.", "Our DFT code, r²SCAN DFPT permittivity and Born charges with their ground state (10 atoms, 3×3×3 k-mesh, further k-points of its own for the field's response): 43 s on 4 vCPUs (Intel Xeon).", "phonopy, phonon spectrum and thermal properties from given force constants (10 atoms): 2 s on 4 vCPUs (Intel Xeon).", "phonopy, phonon density of states from given force constants (10 atoms): 2 s on 4 vCPUs (Intel Xeon).", "Together these used 29 vCPU-hours."]}}